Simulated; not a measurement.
{"fragment": "Zr(CH3O)(MeCp)2", "formula": "ZrC13H17O", "abbreviations": {"MeCp": "methylcyclopentadienyl, C6H7"}, "face": "ZrSi₂(021)", "about": "Part of a network of reactions for the thermal atomic layer deposition of ZrSi2 on itself. The slab was cut from the crystal at rev-vdW-DF2's lattice (a = 3.698, b = 14.789, c = 3.674 Å), and is 8.9 Å thick, with its lowest 56% of atoms held and Si outermost. In rev-vdW-DF2 it had the lowest surface energy, by only 2.8%, of 36 endings of 9 low-index faces that aren't polar, each in its smallest cell, at chemical potentials midway between those of the film's equilibria with its two neighbouring solids. In rev-vdW-DF2's tests of this slab with Cl, CO and an adatom, a finer k-mesh than the energies' moved an energy of adsorption by up to 0.02 eV (1.3%), a wider cell (where the site was the same) by 0.03 eV (2.3%), and more held layers by 0.10 eV (7.1%), where the percentages are of those energies' mean size. By rev-vdW-DF2's static energies this ending would take up more Si even at the film's Si-poor limit, so a lone fragment here binds to a face that would probably be partly covered.", "method": "Plane-wave PAW DFT. rev-vdW-DF2 made the structures and vibrations, from starts that learned potentials proposed, and r²SCAN+rVV10, optB88-vdW and RPBE are single points on those structures. optB88-vdW is close kin to rev-vdW-DF2, so their agreement shows little, and RPBE has no dispersion, so it binds large fragments too weakly. A star marks what is adsorbed. Each fragment is alone in its cell on a clean face, where a film that grows is crowded and rough. Energies are electronic, with no zero-point energy unless they say so. The slab is Zr30Si60, with its lowest 50 atoms held, in a cell of 1.53 nm² by 27.5 Å, with a dipole correction. Its k-mesh is 2×2 shifted for structures and 2×2 shifted for energies, which are extrapolated from a Gaussian smearing of 0.2 eV. Each energy had a search for lower electronic states. rev-vdW-DF2's also tested for a magnet, and the other methods have spin only where it found one. Free molecules and solids were relaxed in rev-vdW-DF2 too, in cells and meshes of their own, and each method has one cutoff for them and the slab. Atoms count as bonded within 1.22 times the sum of their covalent radii plus 0.1 Å, and hollows of different stacking aren't told apart. Wavenumbers are with the slab held still, so by the reduced mass the stretch of a bond to one of its atoms is too low, by up to about half where that atom is much the lighter.", "search": "The learned potential PET-MAD relaxed 112 starts, which were made by docking it at random sites. It then tried 96 changes to the lowest. Another learned potential relaxed 144 more starts. DFT relaxed 4 of the proposed structures.", "known_errors": ["Against 9 binding energies of H, O and small molecules on Ru, Rh and Ir, derived from measurements, the mean absolute error was 0.33 eV (29% of the mean size) in rev-vdW-DF2, 0.49 (43%) in r²SCAN+rVV10, 0.33 (29%) in optB88-vdW and 0.29 (25%) in RPBE. In rev-vdW-DF2, all of them were too strong. RPBE's error is mostly that of NH₃ and two alkanes, which it binds too weakly or not at all. In rev-vdW-DF2, 7 differences between them of over 0.2 eV (0.61 on average) were 25% off, and 100% had the right sign. So rev-vdW-DF2 missed our pass mark (0.2 eV and 25%, with differences under 50% off and 85% right in sign). Trends between faces are barely tested. No measured case had a halogen, a precursor or a large ligand, or was on Mo or a compound.", "In all 26 whole reactions that were checked against tabulated enthalpies (of metal halides, carbonyls and RuO₄), all four methods put the way from the gaseous precursor to the film too far uphill, by a mean 1.6 to 1.9 eV a molecule (47% to 57% of the mean size). Their spread doesn't show this error, and how it's shared among the steps is unknown.", "A random 75 early fragments were searched again, about three times as hard and from another seed. In rev-vdW-DF2 that found a state over 0.1 eV lower (3% of a mean formation energy) in 6 of them, by at most 0.8 eV. The larger ones among them had had about 50 to 65 starts on PET-MAD, where later ones have 112."], "first_starts_that_became_something_else_on_PET-MAD": {"Zr(MeCp)2* + CH3O*": 1, "Zr(cyclo[C(CH3)CHCHCHCHO(CH3)])(MeCp)*": 1, "Zr(cyclo[C(CH3)CHCHCHO(CH3)CH])(MeCp)*": 1, "Zr(cyclo[C(CH3)(OCH3)CHCHCHCH])(MeCp)*": 1}, "formation_energy_eV": {"reaction": "Zr(solid) + 13 CH4(g) + H2O(g) → Zr(CH3O)(MeCp)2* + 18.5 H2(g)", "rev-vdW-DF2": 8.96, "r²SCAN+rVV10": 10.31, "optB88-vdW": 8.66, "RPBE": 12.98, "range": "4.32 eV, 42% of their mean size (1.65 eV without RPBE)", "signs": "agree"}, "in_rev-vdW-DF2": {"bonded": "Zr to 2 Si and 1 Zr; O to 1 Si", "bonds_to_the_slab_Å": {"Zr1–Si(s)": [2.81, 3.05], "Zr1–Zr(s)": [3.85], "O32–Si(s)": [1.82]}, "own_bonds_Å": {"Zr1–C6": 2.56, "C2–C6": 1.5, "Zr1–C7": 2.57, "C6–C7": 1.43, "Zr1–C9": 2.54, "C7–C9": 1.42, "Zr1–C11": 2.49, "C9–C11": 1.42, "Zr1–C13": 2.52, "C6–C13": 1.42, "C11–C13": 1.42, "Zr1–C19": 2.62, "C15–C19": 1.49, "Zr1–C20": 2.52, "C19–C20": 1.42, "Zr1–C22": 2.48, "C20–C22": 1.43, "Zr1–C24": 2.52, "C22–C24": 1.41, "Zr1–C26": 2.56, "C19–C26": 1.42, "C24–C26": 1.43, "Zr1–O32": 2.21, "C28–O32": 1.43}, "bader_charge_e": 0.07, "bader_charges_e": {"Zr1": 1.84, "C2": 0.03, "C6": -0.12, "C7": -0.17, "C9": -0.15, "C11": -0.17, "C13": -0.14, "C15": 0.04, "C19": -0.08, "C20": -0.17, "C22": -0.16, "C24": -0.15, "C26": -0.19, "C28": 0.47, "O32": -1.34}, "work_function_eV": {"clean": 4.93, "with_it": 3.6}, "d_band_centre_of_the_bonded_atoms_when_clean_eV": 1.31, "largest_move_of_a_slab_atom_Å": 0.17, "poses_and_their_eV_above_it_on_the_structures_mesh": [["Zr to 2 Si and 1 Zr; O to 1 Si", 0.0], ["Zr to 1 Si and 1 Zr; O to 1 Zr", 0.04], ["Zr to 1 Si and 1 Zr; O to 1 Zr", 0.06], ["Zr to 2 Si; O to 1 Si", 0.12]], "structure_Å": "Zr1 0.00 0.00 2.33; C2 -3.43 0.76 3.22; H3 -3.18 1.56 3.93; H4 -3.56 1.22 2.23; H5 -4.40 0.34 3.52; C6 -2.39 -0.31 3.21; C7 -2.21 -1.30 2.19; H8 -2.82 -1.38 1.29; C9 -1.21 -2.22 2.60; H10 -0.88 -3.08 2.03; C11 -0.75 -1.80 3.88; H12 0.00 -2.30 4.49; C13 -1.49 -0.65 4.26; H14 -1.41 -0.13 5.21; C15 3.48 0.56 3.46; H16 4.20 1.35 3.70; H17 3.55 -0.21 4.24; H18 3.79 0.12 2.50; C19 2.11 1.15 3.38; C20 1.08 1.05 4.35; H21 1.13 0.49 5.28; C22 -0.01 1.89 3.93; H23 -0.92 2.08 4.49; C24 0.33 2.47 2.69; H25 -0.26 3.18 2.12; C26 1.63 1.98 2.34; H27 2.21 2.29 1.48; C28 2.23 -2.44 2.75; H29 1.64 -3.36 2.59; H30 2.21 -2.14 3.80; H31 3.27 -2.63 2.44; O32 1.70 -1.36 1.96; Zr(s) -1.03 -1.55 -1.03; Si(s) 1.52 -1.50 0.16; Si(s) -1.27 1.13 0.09"}, "run_times": ["a search for a fragment's poses with the learned potential PET-MAD (122 atoms): 1,355 s on 16 vCPUs (Intel Xeon).", "relaxations with a learned potential, and not DFT (122 atoms): 38 s on one shared H100.", "rev-vdW-DF2 relaxation of a slab, 5 runs (90 to 122 atoms): 52 to 877 s each on 16 vCPUs (AMD EPYC, Intel Xeon).", "rev-vdW-DF2 single point on a slab, with a search for lower electronic states, 4 runs (90 to 122 atoms): 38 to 259 s each on 16 vCPUs (AMD EPYC, Intel Xeon).", "r²SCAN+rVV10 single point on a slab, with a search for lower electronic states, 2 runs (90 to 122 atoms): 129 to 267 s each on 16 vCPUs (AMD EPYC, Intel Xeon).", "optB88-vdW single point on a slab, with a search for lower electronic states, 2 runs (90 to 122 atoms): 39 to 42 s each on 16 vCPUs (AMD EPYC, Intel Xeon).", "RPBE single point on a slab, with a search for lower electronic states, 2 runs (90 to 122 atoms): 36 to 39 s each on 16 vCPUs (AMD EPYC).", "rev-vdW-DF2 force constants of an adsorbate by finite differences in the DFT code, 6 runs (122 atoms): 545 to 3,268 s each on 16 vCPUs (AMD EPYC, Intel Xeon)."]}